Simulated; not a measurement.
{"material": "amorphous SiO₂/largely crystalline HfO₂ with an oxide layer of 75% Al and 25% Te", "family": "dipole layers between amorphous silica and largely crystalline hafnia", "design": {"dopant": "Al", "codopant": "Te", "share": 25}, "added_cations_1e14_per_cm2": {"Al": 5.44, "Te": 1.81}, "method": "Learned potentials made this structure. NEP89 quenched the two films, and PET-MAD relaxed them, and then, with every mass set to 25 u, melted the middle of the stack at 5000 K, held it at 3200 K for 4.5 ps, cooled it to 1400 K in 9 ps and then to 100 K, and relaxed it. r²SCAN at 500 eV (PAW, Γ point, dipole correction) then relaxed it for up to 12 steps, towards 0.12 eV/Å. Atoms tagged 0 stayed where the potentials put them, and those tagged 2 moved as one body. The undoped stacks' and crystalline oxides' values were calculated beforehand in the DFT code, with the same PAW files. A threshold shift is the vacuum step of a blank, which is the same stack with a layer of HfO₂, less this stack's.", "check_against_measurements": "This method missed its check: for six elements, differences between mean shifts were 0.32 V off, where 0.25 was allowed and predicting no change gives 0.44. That supports a large change's direction, and not its size. The other quantities are unchecked. Measured with Al alone, in other stacks: +40 mV for each 10¹⁴/cm² (Suarez-Segovia et al., IEEE Electron Device Letters), and +0.12 V for 0.56 nm of its oxide (Zheng et al., IEEE Transactions on Electron Devices, 2022). No measured shift was compared for Te.", "limits": "There is no silicon channel, gate metal or fixed charge, and the layer was put at the interface by hand. The potentials have no explicit long-range electrostatics. PET-MAD's energies favour large dipoles more than r²SCAN's do, so it probably exaggerates differences between layers. The slab's free faces can set its gap. The melt's height is fixed by an assumed volume for each oxide, which the added thickness mostly repeats.", "note": "This is one small glass. Its step scatters from glass to glass by 0.6 to 1.2 V, depending on the layer, so only the mean of many is a prediction. A state's shares are as the DFT code divides it among the atoms, and another division would give other shares.", "zero_of_the_shifts": "The blank only adds HfO₂ to HfO₂, which should shift nothing, yet its vacuum step lies 0.26 ± 0.05 V from that of the stack with no layer, for an unknown cause. So the zero of these shifts is unsure by about that much, and those from the blank were mostly more negative than the measured ones. This layer's mean shift is negative from the blank and positive from the stack with no layer, so the calculation doesn't show which way it moves a threshold.", "threshold_shift_of_all_cells_V": {"mean": -0.056, "standard_error": 0.079, "cells": 127, "mean_from_the_stack_with_no_layer": 0.21}, "r2SCAN": {"vacuum_step_hafnia_less_silica_eV": -2.323, "slab_gap_eV": 3.264, "highest_filled_state_shares": {"O": 0.95, "Si": 0.01, "Hf": 0.0, "Al": 0.04, "Te": 0.0}, "lowest_empty_state_shares": {"O": 0.47, "Si": 0.02, "Hf": 0.03, "Al": 0.01, "Te": 0.46}, "threshold_shift_V": 0.465, "largest_force_left_eV_per_angstrom": 0.14, "dopants": {"Al": {"effective_coordination_number": 4.04, "oxygen_bond_angstrom": 1.78, "share_of_its_oxygens_on_Si": 0.33, "share_of_its_oxygens_on_Hf": 0.52}, "Te": {"effective_coordination_number": 3.25, "oxygen_bond_angstrom": 1.936, "share_of_its_oxygens_on_Si": 0.43, "share_of_its_oxygens_on_Hf": 0.43}}, "Si_O_Si_bridges": 43, "oxygens_on_one_Si": 10, "O_O_bonds": 0}, "structure_from_the_learned_potentials": {"cell_angstrom": [10.5, 10.5, 29.0], "elements": "O O Si O Si O O O O O Si Si O O O O O O O Si O O Si O O O O O Si O O O O Si O Si O Si O O Si O O O Si O O O Si O Si Si Si Si Si O O O O O O O O O Si Si Si Si O Si O Si Hf O O O Hf Hf O O O O O O Hf Hf O O O O O O O O O O O O O O O Hf Hf O O Hf Hf O O Hf Hf O O O Hf O O Hf Hf Hf O Hf O O O O O Hf O O Hf Hf O Hf O O O O Hf Hf O O Hf Hf Al Al O O O O Al O O O O O Te O Al O O Al O Te Al", "tags": "000100110111100000111011001101010000010101100100101111111100111110000000112212212121222121111221222222112111122221221122112121122211211112121112111111111111111111111", "positions_angstrom": [[3.497, 2.172, 6.412], [4.709, 10.22, 8.739], [0.591, 2.062, 8.774], [7.489, 2.586, 9.551], [2.102, 1.363, 6.422], [1.678, 7.81, 5.314], [0.816, 2.005, 10.363], [5.583, 6.191, 12.985], [9.574, 1.588, 8.43], [8.651, 0.308, 10.546], [6.893, 4.037, 9.897], [9.248, 5.08, 11.601], [5.731, 4.041, 11.048], [1.025, 2.388, 5.757], [9.637, 4.157, 6.505], [4.038, 8.484, 5.966], [7.383, 0.137, 8.381], [5.687, 0.768, 6.572], [8.194, 8.084, 10.156], [4.916, 5.223, 11.802], [9.976, 3.646, 11.841], [10.448, 8.305, 9.047], [4.653, 1.002, 9.745], [7.999, 4.907, 10.628], [1.365, 6.654, 7.695], [8.922, 6.267, 8.126], [10.03, 6.208, 10.691], [2.24, 7.597, 9.953], [2.509, 8.99, 6.072], [3.308, 0.719, 10.605], [2.26, 10.498, 5.547], [3.696, 4.563, 12.552], [4.19, 7.248, 8.343], [8.236, 1.189, 9.249], [9.948, 6.637, 5.779], [6.011, 10.142, 7.713], [7.526, 5.428, 6.085], [3.846, 7.466, 9.924], [5.747, 3.474, 6.487], [1.97, 9.591, 12.202], [4.978, 2.168, 7.026], [8.686, 5.508, 13.073], [0.06, 1.108, 12.825], [4.911, 2.234, 8.67], [9.001, 5.64, 6.634], [4.508, 10.223, 12.787], [5.216, 6.1, 6.447], [1.629, 1.094, 7.971], [0.5, 2.372, 11.906], [0.963, 3.523, 8.134], [3.396, 9.917, 11.626], [9.362, 7.146, 9.484], [6.006, 0.252, 12.336], [2.992, 3.56, 13.558], [9.172, 5.484, 14.627], [4.409, 6.151, 10.61], [1.933, 6.83, 16.381], [1.793, 2.956, 12.67], [6.573, 4.87, 8.54], [2.074, 9.091, 7.625], [0.08, 6.222, 14.604], [5.819, 0.998, 10.873], [8.107, 2.719, 19.671], [6.478, 1.211, 13.507], [8.387, 9.331, 11.233], [6.244, 4.941, 6.933], [4.938, 7.596, 6.975], [1.471, 7.997, 8.62], [6.199, 8.6, 7.247], [1.042, 6.544, 6.096], [1.518, 5.007, 5.812], [0.704, 3.779, 6.532], [1.343, 1.056, 18.177], [4.731, 10.398, 19.996], [6.471, 6.562, 21.871], [9.971, 4.038, 21.681], [6.42, 3.817, 19.593], [8.22, 5.446, 22.163], [8.216, 9.325, 23.617], [8.3, 10.48, 19.992], [6.471, 4.037, 21.679], [9.214, 4.72, 17.801], [2.97, 6.561, 21.872], [8.083, 9.845, 15.703], [4.72, 5.447, 22.163], [1.219, 0.199, 22.149], [8.224, 6.886, 23.683], [0.578, 8.996, 14.61], [9.97, 1.318, 21.863], [6.452, 10.453, 18.129], [4.791, 6.533, 15.874], [3.861, 2.382, 14.152], [8.237, 1.741, 17.064], [4.718, 9.326, 23.62], [4.72, 6.886, 23.686], [0.551, 1.049, 16.213], [6.467, 9.289, 21.667], [4.718, 4.072, 23.632], [9.97, 6.564, 21.861], [4.718, 1.63, 23.677], [9.97, 9.292, 21.665], [6.471, 8.036, 23.253], [4.936, 6.389, 17.901], [4.508, 7.9, 19.206], [2.97, 9.287, 21.666], [7.541, 3.717, 16.582], [10.017, 8.938, 19.569], [3.359, 5.015, 17.772], [4.74, 2.644, 19.936], [1.219, 5.446, 22.162], [9.97, 8.034, 23.248], [1.221, 4.073, 23.634], [1.22, 1.63, 23.679], [6.048, 2.767, 17.87], [2.97, 8.035, 23.254], [2.969, 1.313, 21.861], [2.361, 4.409, 14.807], [4.73, 1.25, 18.337], [9.97, 2.78, 23.261], [6.47, 2.779, 23.259], [1.242, 4.756, 19.933], [9.869, 9.485, 16.206], [8.219, 4.072, 23.635], [8.186, 5.3, 20.031], [2.968, 4.037, 21.678], [8.295, 7.9, 19.672], [10.4, 2.186, 19.005], [4.718, 0.197, 22.147], [1.215, 6.885, 23.683], [6.47, 1.314, 21.865], [9.838, 4.035, 19.558], [2.893, 9.064, 19.58], [8.22, 1.63, 23.681], [6.488, 9.025, 19.484], [2.857, 2.342, 18.354], [9.317, 3.806, 15.126], [1.269, 0.022, 19.995], [1.218, 9.325, 23.619], [8.273, 6.535, 18.029], [8.22, 0.2, 22.148], [4.766, 5.262, 19.917], [9.981, 10.356, 18.085], [3.133, 3.987, 19.543], [2.97, 2.779, 23.257], [2.17, 5.128, 16.446], [1.411, 7.347, 14.817], [1.041, 3.711, 16.844], [6.576, 5.146, 17.907], [8.09, 5.866, 15.783], [9.658, 7.914, 17.421], [8.782, 1.297, 18.801], [1.246, 7.967, 19.509], [5.398, 0.961, 16.114], [6.379, 3.43, 15.139], [6.989, 9.488, 12.069], [6.578, 7.684, 17.87], [4.789, 7.455, 14.222], [2.992, 10.298, 17.97], [0.424, 9.859, 12.912], [9.6, 9.013, 12.217], [2.956, 7.334, 13.846], [5.455, 2.015, 14.675], [4.238, 8.724, 10.849], [0.553, 2.806, 15.267], [7.038, 0.468, 16.527]]}, "structure_after_r2SCAN": {"cell_angstrom": [10.5, 10.5, 29.0], "elements": "O O Si O Si O O O O O Si Si O O O O O O O Si O O Si O O O O O Si O O O O Si O Si O Si O O Si O O O Si O O O Si O Si Si Si Si Si O O O O O O O O O Si Si Si Si O Si O Si Hf O O O Hf Hf O O O O O O Hf Hf O O O O O O O O O O O O O O O Hf Hf O O Hf Hf O O Hf Hf O O O Hf O O Hf Hf Hf O Hf O O O O O Hf O O Hf Hf O Hf O O O O Hf Hf O O Hf Hf Al Al O O O O Al O O O O O Te O Al O O Al O Te Al", "tags": "000100110111100000111011001101010000010101100100101111111100111110000000112212212121222121111221222222112111122221221122112121122211211112121112111111111111111111111", "positions_angstrom": [[3.497, 2.172, 6.412], [4.709, 10.22, 8.739], [0.591, 2.062, 8.774], [7.462, 2.567, 9.503], [2.102, 1.363, 6.422], [1.678, 7.81, 5.314], [0.815, 2.024, 10.357], [5.521, 5.935, 13.069], [9.574, 1.588, 8.43], [8.652, 0.307, 10.545], [6.918, 4.023, 9.876], [9.344, 5.103, 11.564], [5.721, 4.051, 10.992], [1.025, 2.388, 5.757], [9.637, 4.157, 6.505], [4.038, 8.484, 5.966], [7.383, 0.137, 8.381], [5.687, 0.768, 6.572], [8.195, 8.07, 10.156], [4.903, 5.259, 11.686], [10.228, 3.784, 11.949], [10.448, 8.305, 9.047], [4.684, 1.016, 9.725], [8.102, 4.744, 10.642], [1.365, 6.654, 7.695], [8.922, 6.267, 8.126], [10.067, 6.209, 10.612], [2.274, 7.596, 9.947], [2.509, 8.99, 6.072], [3.351, 0.839, 10.612], [2.26, 10.498, 5.547], [3.441, 4.738, 12.099], [4.19, 7.248, 8.343], [8.236, 1.189, 9.249], [9.948, 6.637, 5.779], [6.011, 10.142, 7.713], [7.526, 5.428, 6.085], [3.888, 7.564, 9.91], [5.747, 3.474, 6.487], [1.995, 9.708, 12.133], [4.978, 2.168, 7.026], [8.738, 5.656, 12.969], [0.028, 1.168, 12.797], [4.911, 2.234, 8.67], [9.001, 5.64, 6.634], [4.565, 10.351, 12.786], [5.216, 6.1, 6.447], [1.629, 1.094, 7.971], [0.582, 2.39, 11.9], [0.963, 3.523, 8.134], [3.437, 10.04, 11.626], [9.364, 7.155, 9.452], [6.083, 0.296, 12.287], [3.135, 3.681, 13.257], [9.406, 5.786, 14.439], [4.715, 6.388, 10.598], [2.09, 6.911, 16.14], [1.995, 2.722, 12.648], [6.573, 4.87, 8.54], [2.074, 9.091, 7.625], [0.316, 6.455, 14.196], [5.88, 0.981, 10.813], [8.487, 3.095, 19.456], [6.7, 1.295, 13.353], [8.401, 9.324, 11.218], [6.244, 4.941, 6.933], [4.938, 7.596, 6.975], [1.471, 7.997, 8.62], [6.199, 8.6, 7.247], [1.042, 6.544, 6.096], [1.518, 5.007, 5.812], [0.704, 3.779, 6.532], [1.712, 1.44, 17.946], [5.108, 10.77, 19.794], [6.857, 6.942, 21.663], [10.357, 4.419, 21.473], [6.798, 4.174, 19.402], [8.607, 5.826, 21.955], [8.603, 9.705, 23.409], [8.671, 10.86, 19.798], [6.857, 4.417, 21.471], [9.603, 5.092, 17.604], [3.357, 6.941, 21.664], [8.416, 10.202, 15.532], [5.106, 5.827, 21.955], [1.605, 0.579, 21.941], [8.61, 7.266, 23.475], [0.783, 9.161, 14.485], [10.356, 1.698, 21.655], [6.814, 10.791, 17.922], [5.036, 6.87, 15.727], [4.348, 2.847, 13.794], [8.628, 2.081, 16.876], [5.104, 9.706, 23.413], [5.107, 7.266, 23.478], [0.966, 1.241, 15.992], [6.854, 9.67, 21.459], [5.105, 4.452, 23.424], [10.357, 6.944, 21.653], [5.105, 2.011, 23.47], [10.357, 9.672, 21.457], [6.858, 8.416, 23.046], [5.284, 6.726, 17.737], [4.852, 8.269, 19.007], [3.357, 9.667, 21.459], [7.894, 4.051, 16.424], [10.374, 9.298, 19.369], [3.731, 5.279, 17.535], [5.13, 3.012, 19.757], [1.606, 5.827, 21.954], [10.357, 8.414, 23.04], [1.607, 4.453, 23.426], [1.606, 2.01, 23.472], [6.438, 3.106, 17.689], [3.357, 8.416, 23.046], [3.356, 1.693, 21.654], [2.464, 4.444, 14.578], [5.094, 1.605, 18.143], [10.357, 3.16, 23.053], [6.856, 3.159, 23.051], [1.631, 5.115, 19.724], [10.194, 9.856, 16.048], [8.605, 4.452, 23.427], [8.567, 5.671, 19.827], [3.355, 4.417, 21.47], [8.64, 8.276, 19.488], [10.78, 2.541, 18.841], [5.105, 0.577, 21.939], [1.602, 7.265, 23.475], [6.856, 1.694, 21.657], [10.223, 4.396, 19.348], [3.248, 9.456, 19.377], [8.606, 2.01, 23.474], [6.836, 9.376, 19.28], [3.245, 2.686, 18.198], [9.626, 4.173, 15.033], [1.664, 0.41, 19.79], [1.605, 9.705, 23.412], [8.629, 6.895, 17.84], [8.606, 0.58, 21.94], [5.13, 5.636, 19.704], [10.344, 10.733, 17.924], [3.512, 4.333, 19.348], [3.356, 3.159, 23.049], [2.473, 5.26, 16.268], [1.615, 7.527, 14.605], [1.393, 3.808, 16.689], [6.929, 5.491, 17.716], [8.408, 6.256, 15.633], [10.014, 8.293, 17.285], [9.173, 1.658, 18.617], [1.62, 8.348, 19.307], [5.728, 1.355, 15.946], [6.855, 3.673, 14.912], [6.999, 9.467, 12.06], [6.917, 8.012, 17.689], [4.997, 7.539, 13.98], [3.357, 10.666, 17.754], [0.446, 9.937, 12.818], [9.632, 9.031, 12.187], [3.167, 7.499, 13.672], [5.838, 2.334, 14.449], [4.234, 8.837, 10.844], [0.771, 3.042, 15.074], [7.382, 0.842, 16.336]]}, "run_times": ["melt and quench of 2 cells with the learned potential PET-MAD, 64 runs (165 atoms): 1,908 to 4,987 s each on 4 vCPUs (AMD EPYC, Intel Xeon).", "r²SCAN relaxation, 128 runs (165 atoms): 108 to 736 s each on 16 vCPUs (AMD EPYC, Intel Xeon).", "HSE06 single point, 4 runs (165 atoms): 373 to 729 s each on 16 vCPUs (AMD EPYC, Intel Xeon)."]}